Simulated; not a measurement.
{"formula": "Pd7Ag5", "space_group": "Pmm2", "property": "orbital make-up of the electronic states", "method": {"name": "r²SCAN, with Löwdin's projections of the states", "program": "our DFT code", "known_error": "In our tests on 61 crystals, our DFT code and VASP agreed within 0.05 eV on a centre and 1 point on a share nine times in ten, but another choice of orbitals often changes a share by 10 to 60% of itself, and typically moves a centre by 0.1 eV, or by 0.3 for an early metal's d and 0.7 for a metal's p."}, "notes": ["Our DFT code projects the states on free atoms' orbitals, made orthogonal by Löwdin's method, and our own script averages over energy, so counts and shares are approximate.", "A shell's centre is the mean energy of the middle 80% of its filled states, over all its element's atoms, and its marks are the means around their 10% and 90% points. Its count includes its share of the bonds, so a formally empty shell has one too.", "Energies are from the Fermi level, and states are counted down to −12 eV. A shell may have gaps between its marks, so its centre is a mean and needn't be a level. Weight in a distant band can pull a mark far out, and the centre too.", "Densities of states are of both spins, and are converged to about 5%, except beside narrow peaks and in dips. Those at the Fermi level are averaged over about 0.1 eV, so beside a steep edge they take in its tail.", "The rest of the states lies in shells that aren't named, such as most elements' outer s, or in no orbital, as between the atoms. Most metals' empty p shells aren't projected on, so their neighbours' counts and shares take in part of that weight."], "values": {"filled_shells": {"Pd 4d": {"electrons_per_atom": 9.4, "centre_eV": -2.13, "lower_mark_eV": -4.3, "upper_mark_eV": -0.5}, "Ag 4d": {"electrons_per_atom": 9.9, "centre_eV": -4.33, "lower_mark_eV": -5.6, "upper_mark_eV": -2.4}}, "states_at_the_fermi_level_per_eV_per_atom": 0.7, "mean_states_per_eV_per_atom_in_ranges_from_the_fermi_level": {"−1.5 to 0 eV": 1.54, "−0.3 to 0 eV": 1.08, "0 to 0.3 eV": 0.42, "0 to 1.5 eV": 0.3}, "shares_at_the_fermi_level_percent": {"Pd 4d": 84, "Ag 4d": 3, "the rest": 13}, "states_at_the_fermi_level_per_eV_per_atom_of_its_element": {"Pd 4d": 1.0, "Ag 4d": 0.055}}, "structure": {"cell": {"a": 2.807, "b": 8.414, "c": 8.023}, "sites": [["Pd", "1a", 0, 0, 0], ["Pd", "1a", 0, 0, 0.4858], ["Pd", "1d", 0.5, 0.5, 0.7354], ["Pd", "2g", 0, 0.3319, 0.4925], ["Pd", "2h", 0.5, 0.1666, 0.2446], ["Ag", "1d", 0.5, 0.5, 0.2475], ["Ag", "2g", 0, 0.3326, 0.9915], ["Ag", "2h", 0.5, 0.1642, 0.7402]], "relaxed_in": "r²SCAN", "starting_structure": "a calculated one from the Alexandria database"}, "ground_state": {"method": "r²SCAN", "program": "our DFT code", "energy_above_hull_meV_per_atom": 10, "magnetic_order": "none"}, "notes_on_the_results": {"notes": ["Within 1.5 eV of the Fermi level the density of states, per eV and atom and averaged over about 0.1 eV, is highest (1.78) at −0.60 eV. Within 1.5 eV of the Fermi level it is lowest (0.26) at +0.70 eV."]}, "run_times": {"this_property": ["Our DFT code, r²SCAN single point with density of states (12 atoms, 325 k-points, 1,472-point k-mesh for the density of states): 78 s on 16 vCPUs (AMD EPYC)."]}}